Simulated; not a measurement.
{"formula": "LiY2AlO", "space_group": "P4/mmm", "property": "orbital make-up of the electronic states", "method": {"name": "r²SCAN, with Löwdin's projections of the states", "program": "our DFT code", "known_error": "In our tests on 61 crystals, our DFT code and VASP agreed within 0.05 eV on a centre and 1 point on a share nine times in ten, but another choice of orbitals often changes a share by 10 to 60% of itself, and typically moves a centre by 0.1 eV, or by 0.3 for an early metal's d and 0.7 for a metal's p."}, "notes": ["Our DFT code projects the states on free atoms' orbitals, made orthogonal by Löwdin's method, and our own script averages over energy, so counts and shares are approximate.", "A shell's centre is the mean energy of the middle 80% of its filled states, over all its element's atoms, and its marks are the means around their 10% and 90% points. Its count includes its share of the bonds, so a formally empty shell has one too.", "What a shell has below the lowest energy that is counted, as in the 2s bands of N, O and F, is left out, so its count can be short.", "Energies are from the Fermi level, and states are counted down to −12 eV. A shell may have gaps between its marks, so its centre is a mean and needn't be a level. Weight in a distant band can pull a mark far out, and the centre too.", "Densities of states are of both spins, and are converged to about 5%, except beside narrow peaks and in dips. Those at the Fermi level are averaged over about 0.1 eV, so beside a steep edge they take in its tail.", "The rest of the states lies in shells that aren't named, such as most elements' outer s, or in no orbital, as between the atoms. Most metals' empty p shells aren't projected on, so their neighbours' counts and shares take in part of that weight.", "The d shell of Y is wide enough to take in part of the neighbours' states, so its weight in the filled states and at the Fermi level can be too high."], "values": {"filled_shells": {"Y 4d": {"electrons_per_atom": 1.9, "centre_eV": -2.34, "lower_mark_eV": -5.7, "upper_mark_eV": -0.5}, "Al 3p": {"electrons_per_atom": 2.7, "centre_eV": -1.35, "lower_mark_eV": -2.9, "upper_mark_eV": -0.6}, "O 2p": {"electrons_per_atom": 5.0, "centre_eV": -5.45, "lower_mark_eV": -6.2, "upper_mark_eV": -4.7}}, "states_at_the_fermi_level_per_eV_per_atom": 0.16, "mean_states_per_eV_per_atom_in_ranges_from_the_fermi_level": {"−1.5 to 0 eV": 0.52, "−0.3 to 0 eV": 0.21, "0 to 0.3 eV": 0.13, "0 to 1.5 eV": 0.46}, "shares_at_the_fermi_level_percent": {"Y 4d": 79, "Al 3p": 17, "O 2p": 1, "the rest": 3}, "states_at_the_fermi_level_per_eV_per_atom_of_its_element": {"Y 4d": 0.31, "Al 3p": 0.14, "O 2p": 0.005}}, "structure": {"cell": {"a": 4.764, "c": 4.095}, "sites": [["Li", "1a", 0, 0, 0], ["Y", "2e", 0, 0.5, 0.5], ["Al", "1c", 0.5, 0.5, 0], ["O", "1b", 0, 0, 0.5]], "relaxed_in": "r²SCAN", "starting_structure": "a calculated one from the Open Quantum Materials Database"}, "ground_state": {"method": "r²SCAN", "program": "our DFT code", "energy_above_hull_meV_per_atom": 0, "magnetic_order": "none"}, "notes_on_the_results": {"notes": ["Within 1.5 eV of the Fermi level the density of states, per eV and atom and averaged over about 0.1 eV, is highest (0.95) at −0.80 eV. It stays above half of that from −1.43 to −0.58 eV. Within 1.5 eV of the Fermi level it is lowest (0.13) at +0.15 eV."]}, "run_times": {"this_property": ["Our DFT code, r²SCAN single point with density of states (5 atoms, 576 k-points, 3,136-point k-mesh for the density of states): 20 s on 4 vCPUs (Intel Xeon)."]}}